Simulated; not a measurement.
{"formula": "Ta2Pt3Se8", "space_group": "Pbam", "property": "orbital make-up of the electronic states", "method": {"name": "r²SCAN, with Löwdin's projections of the states", "program": "our DFT code", "known_error": "In our tests on 61 crystals, our DFT code and VASP agreed within 0.05 eV on a centre and 1 point on a share nine times in ten, but another choice of orbitals often changes a share by 10 to 60% of itself, and typically moves a centre by 0.1 eV, or by 0.3 for an early metal's d and 0.7 for a metal's p."}, "notes": ["Our DFT code projects the states on free atoms' orbitals, made orthogonal by Löwdin's method, and our own script averages over energy, so counts and shares are approximate.", "A shell's centre is the mean energy of the middle 80% of its filled states, over all its element's atoms, and its marks are the means around their 10% and 90% points. Its count includes its share of the bonds, so a formally empty shell has one too.", "Energies are from the valence-band top, and states are counted down to −12 eV, or −17 for Ta 5d and Se 4p. A shell may have gaps between its marks, so its centre is a mean and needn't be a level. Weight in a distant band can pull a mark far out, and the centre too.", "The shares of the highest filled and the lowest empty state are means over any states that are degenerate with them. Those within 0.3 eV can differ, since a flatter band nearby can outweigh that state.", "The rest of the states lies in shells that aren't named, such as most elements' outer s, or in no orbital, as between the atoms. Most metals' empty p shells aren't projected on, so their neighbours' counts and shares take in part of that weight.", "These states are calculated without spin–orbit coupling, which would split Pt 5d, Se 4p and Ta 5d."], "values": {"filled_shells": {"Pt 5d": {"electrons_per_atom": 8.6, "centre_eV": -3.17, "lower_mark_eV": -5.4, "upper_mark_eV": -0.9}, "Ta 5d": {"electrons_per_atom": 3.8, "centre_eV": null, "lower_mark_eV": null, "upper_mark_eV": -0.8}, "Se 4p": {"electrons_per_atom": 4.3, "centre_eV": -3.06, "lower_mark_eV": -5.6, "upper_mark_eV": -0.7}}, "shares_within_0.3_eV_of_the_valence_band_top_percent": {"Se 4p": 54, "Pt 5d": 29, "Ta 5d": 14, "the rest": 3}, "shares_within_0.3_eV_of_the_conduction_band_bottom_percent": {"Ta 5d": 51, "Se 4p": 27, "Pt 5d": 13, "the rest": 9}, "shares_of_the_highest_filled_state_percent": {"Se 4p": 53, "Ta 5d": 21, "Pt 5d": 19, "the rest": 7}, "shares_of_the_lowest_empty_state_percent": {"Ta 5d": 58, "Se 4p": 26, "Pt 5d": 9, "the rest": 7}}, "structure": {"cell": {"a": 11.07, "b": 15.297, "c": 3.587}, "sites": [["Pt", "2a", 0, 0, 0], ["Pt", "4g", 0.1441, 0.2778, 0], ["Ta", "4h", 0.2006, 0.8749, 0.5], ["Se", "4g", 0.0308, 0.8418, 0], ["Se", "4g", 0.2216, 0.9996, 0], ["Se", "4h", 0.0667, 0.3747, 0.5], ["Se", "4h", 0.2347, 0.7085, 0.5]], "relaxed_in": "r²SCAN", "starting_structure": "a calculated one from the Materials Project"}, "ground_state": {"method": "r²SCAN", "program": "our DFT code", "energy_above_hull_meV_per_atom": 0, "magnetic_order": "none"}, "notes_on_the_results": {"notes": ["Part of Ta 5d lies far down, among the s bands, which pull its lower mark down to −8.8 eV, and can pull its centre too, which comes out at −3.04 eV, so neither is given as a value.", "The remaining notes are on the crystal's structure and ground state.", "At its size, the gap in r²SCAN is typically 20 to 40% too narrow, by our tests, and can be under half the real one."]}, "run_times": {"this_property": ["Our DFT code, r²SCAN single point with density of states (26 atoms, 72 k-points, 320-point k-mesh for the density of states): 1.7 min on 16 vCPUs (AMD EPYC)."]}}